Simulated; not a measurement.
{"material": "TaNi₃ on InGaP₂(110)", "family": "metallic compounds on III–V and II–VI semiconductors", "design": {"semiconductor": "InGaP2", "face": "(110)", "contact": "TaNi3"}, "name": "TaNi₃ on InGaP₂(110)", "semiconductor": "InGaP2", "semiconductor_face": "(110)", "contact": "TaNi3", "contact_structure": "relaxed from COD 1522612", "contact_space_group": "I4/mmm", "spin": "none, so any magnetic order is left out", "terminating_element": null, "segregated_element": null, "method": "Periodic cells of alternating semiconductor and contact, each with two interfaces and its own orientation of the contact, which takes the strain. The learned potential PET-MAD chose each cell's endings and arrangement. Our DFT code then relaxed all but the semiconductor's middle in r²SCAN (PAW, 480 eV). A barrier joins r²SCAN's Fermi level to the bulk's HSE06 band edges through the electrostatic potential in that middle, with spin–orbit coupling in the valence edge. It and the interface energy are means of the cell's two interfaces. The interface energy is against the bulk semiconductor and the strained contact, whose strain energy is the learned potential's, at the chemical potentials given, which are in the middle of any range that is left free, and against the pure element for any added atoms. That with no reservoir has each cell at the potentials that favour it least, of those that the two crystals allow with the difference between the two mixed elements held as given. A relaxation has settled once its forces are under 0.12 eV/Å and the next step promises under 0.03 eV, or once they are under 0.35 eV/Å and two steps have gained under 0.03 eV.", "check_against_measurements": {"summary": "This method failed its comparison with measurements on such contacts. Against 47 published barriers of cleanly laid contacts on III–V crystals, nearly all pure metals and two on an antimony-covered face, it was 0.30 eV off (root mean square), and 0.19 eV too low on average. The difference between two contacts on one crystal was 0.22 eV off, which is worse than the 0.17 eV of predicting none, though the difference between two semiconductors under one metal did beat that. These compounds, the ordered alloys and interface energies are unchecked. So these values are this method's, and aren't known to be a real contact's.", "properties": {}}, "notes": ["every interface is clean and at 0 K; the search lets the outer 3 to 4 Å of each crystal mix, which for a reactive metal can take up most or all of the contact, as that may be only 11 Å thick", "the search is short and can miss the lowest arrangement, and the barriers have no image lowering or band bending", "the k-mesh is shifted to leave out the zone's centre, so states at a band's very edge aren't sampled; a negative barrier means that the Fermi level lies in the band, and its size is rough", "VASP supplied the band edges' small steps from the k-mesh to the true extrema, and the spin–orbit shift", "the two mixed elements' chemical potentials differ as the energies of formation of InP and GaP do, or as nearly as the contact allows", "InGaP₂ is an ordered crystal, which stands for the alloy with equal parts"], "caution": "Some of these results are doubtful; see the notes after them.", "electron_barrier_eV": 0.82, "hole_barrier_eV": 0.91, "hse06_band_gap_eV": 1.73, "interface_energy_J_per_m2": 0.75, "interface_energy_with_no_reservoir_J_per_m2": 1.25, "values_are": "means over the cells", "cells_without_a_result": 0, "barrier_standard_error_eV": 0.08, "barrier_standard_error_is": "from the 0.14 eV by which such a contact's cells usually scatter", "chemical_potentials_against_the_elements_eV": {"In": -0.35, "Ga": -0.64, "P": -0.35, "Ta": -0.68, "Ni": -0.23}, "cells": [{"contact_face": "(101)", "contact_strains_percent": [5.8, -2.9], "area_angstrom2": 45.7, "formula": "Ga12In10Ni38P28Ta9", "electron_barrier_eV": 0.86, "hole_barrier_eV": 0.87, "interface_energy_J_per_m2": 0.65, "rough_electron_barriers_at_the_semiconductors_upper_and_lower_faces_from_the_field_in_its_middle_eV": [0.74, 0.98], "k_mesh": [4, 4, 1], "largest_force_eV_per_angstrom": 0.078, "relaxation_settled": true, "thickest_mixed_layer_angstrom": 1.5, "contact_atoms": 47, "contact_atoms_over_3.6_angstrom_from_the_semiconductors": 22, "structure_from_the_learned_potential": {"lattice_angstrom": [[4.002, 5.714, 0.0], [-4.002, 5.714, 0.0], [-2.779, 0.258, 35.747]], "species": ["Ni", "Ni", "Ni", "Ta", "Ta", "Ta", "Ni", "Ni", "Ni", "Ni", "Ni", "Ni", "Ni", "Ni", "P", "Ni", "P", "P", "P", "P", "Ni", "Ga", "Ga", "In", "In", "P", "P", "Ga", "P", "Ga", "P", "P", "In", "P", "In", "Ga", "P", "Ga", "P", "P", "In", "P", "In", "Ga", "P", "Ga", "P", "P", "In", "P", "In", "Ga", "P", "Ga", "P", "P", "P", "In", "In", "Ga", "Ga", "P", "P", "Ni", "Ni", "P", "Ni", "Ni", "P", "P", "Ni", "Ni", "Ni", "Ni", "Ni", "Ni", "Ta", "Ta", "Ta", "Ni", "Ni", "Ni", "Ni", "Ni", "Ni", "Ni", "Ni", "Ni", "Ta", "Ta", "Ta", "Ni", "Ni", "Ni", "Ni", "Ni", "Ni"], "cartesian_positions_angstrom": [[-3.271, 5.924, -15.331], [0.752, 7.85, -15.328], [0.731, 4.014, -15.304], [2.329, 5.903, -14.574], [-1.668, 7.838, -14.563], [-1.661, 4.063, -14.538], [-0.088, 5.955, -13.805], [-0.104, 9.725, -13.807], [-0.053, 2.09, -13.753], [-2.436, 6.012, -12.909], [1.637, 7.904, -12.831], [1.484, 3.866, -12.73], [3.255, 5.823, -12.224], [-0.676, 7.756, -12.104], [1.04, 5.858, -11.955], [-1.001, 4.331, -11.974], [0.668, 9.675, -11.781], [-0.283, 2.321, -11.564], [-2.233, 8.377, -10.714], [-1.786, 6.186, -10.646], [2.139, 7.013, -10.415], [-0.033, 11.241, -9.847], [0.274, 5.929, -9.501], [1.994, 8.292, -8.244], [-2.02, 8.646, -8.023], [0.095, 10.011, -7.882], [-0.1, 4.321, -7.873], [4.002, 5.714, -6.003], [-2.001, 7.021, -6.003], [0.0, 5.714, -6.003], [2.001, 7.021, -6.003], [0.0, 10.119, -4.002], [2.001, 2.857, -4.002], [0.0, 4.406, -4.002], [-2.001, 2.857, -4.002], [4.002, 5.714, -2.001], [-2.001, 7.021, -2.001], [0.0, 5.714, -2.001], [2.001, 7.021, -2.001], [0.0, 10.119, 0.0], [2.001, 2.857, 0.0], [0.0, 4.406, 0.0], [-2.001, 2.857, 0.0], [4.002, 5.714, 2.001], [-2.001, 7.021, 2.001], [0.0, 5.714, 2.001], [2.001, 7.021, 2.001], [0.0, 10.119, 4.002], [2.001, 2.857, 4.002], [0.0, 4.406, 4.002], [-2.001, 2.857, 4.002], [4.002, 5.714, 6.003], [-2.001, 7.021, 6.003], [0.0, 5.714, 6.003], [2.001, 7.021, 6.003], [-0.008, 10.097, 7.947], [-0.013, 4.381, 7.982], [-2.019, 8.567, 8.021], [1.982, 8.561, 8.051], [-3.87, 5.864, 9.746], [0.041, 5.69, 9.944], [2.056, 7.02, 10.092], [-1.88, 7.138, 10.128], [1.83, 8.718, 11.575], [-2.352, 5.458, 11.653], [-0.291, 4.296, 12.034], [-2.204, 7.981, 12.193], [1.636, 6.349, 12.267], [-0.068, 8.057, 12.309], [3.794, 6.191, 12.396], [-0.166, 9.962, 13.254], [-0.441, 2.412, 13.262], [-0.553, 6.172, 13.292], [1.099, 4.309, 13.903], [-2.895, 6.249, 14.162], [1.118, 8.023, 14.168], [-1.384, 4.28, 14.764], [-1.356, 8.155, 14.814], [2.654, 6.146, 14.844], [0.254, 2.408, 15.65], [0.252, 6.167, 15.649], [0.276, 9.997, 15.696], [-2.106, 6.199, 16.445], [1.853, 4.285, 16.385], [1.897, 8.091, 16.45], [3.506, 6.186, 17.232], [-0.51, 4.285, 17.193], [-0.498, 8.097, 17.226], [1.106, 6.194, 18.015], [1.122, 9.999, 18.044], [1.111, 2.379, 18.02], [2.718, 4.287, 18.816], [-1.283, 2.376, 18.818], [-1.282, 6.194, 18.817], [-3.662, 6.194, 19.62], [0.327, 4.282, 19.6], [0.342, 8.098, 19.64]]}, "structure_relaxed_in_r2scan": {"lattice_angstrom": [[4.002, 5.714, 0.0], [-4.002, 5.714, 0.0], [-2.719, 0.238, 35.716]], "species": ["Ni", "Ni", "Ni", "Ta", "Ta", "Ta", "Ni", "Ni", "Ni", "Ni", "Ni", "Ni", "Ni", "Ni", "P", "Ni", "P", "P", "P", "P", "Ni", "Ga", "Ga", "In", "In", "P", "P", "Ga", "P", "Ga", "P", "P", "In", "P", "In", "Ga", "P", "Ga", "P", "P", "In", "P", "In", "Ga", "P", "Ga", "P", "P", "In", "P", "In", "Ga", "P", "Ga", "P", "P", "P", "In", "In", "Ga", "Ga", "P", "P", "Ni", "Ni", "P", "Ni", "Ni", "P", "P", "Ni", "Ni", "Ni", "Ni", "Ni", "Ni", "Ta", "Ta", "Ta", "Ni", "Ni", "Ni", "Ni", "Ni", "Ni", "Ni", "Ni", "Ni", "Ta", "Ta", "Ta", "Ni", "Ni", "Ni", "Ni", "Ni", "Ni"], "cartesian_positions_angstrom": [[-3.293, 5.94, -15.334], [0.731, 7.875, -15.336], [0.713, 4.037, -15.313], [2.312, 5.932, -14.574], [-1.676, 7.849, -14.568], [-1.657, 4.082, -14.526], [-0.091, 5.968, -13.814], [-0.122, 9.758, -13.828], [-0.071, 2.114, -13.753], [-2.451, 6.004, -12.926], [1.634, 7.948, -12.777], [1.481, 3.88, -12.765], [3.259, 5.838, -12.226], [-0.72, 7.73, -12.164], [1.043, 5.864, -11.953], [-0.952, 4.355, -11.974], [0.59, 9.662, -11.794], [-0.27, 2.321, -11.553], [-2.23, 8.369, -10.708], [-1.804, 6.185, -10.652], [2.169, 7.0, -10.411], [-0.019, 11.252, -9.85], [0.269, 5.943, -9.528], [2.011, 8.285, -8.251], [-2.004, 8.657, -8.002], [0.099, 10.01, -7.885], [-0.081, 4.33, -7.89], [4.002, 5.714, -6.003], [-2.001, 7.021, -6.003], [0.0, 5.714, -6.003], [2.001, 7.021, -6.003], [0.0, 10.119, -4.002], [2.001, 2.857, -4.002], [0.0, 4.406, -4.002], [-2.001, 2.857, -4.002], [4.002, 5.714, -2.001], [-2.001, 7.021, -2.001], [0.0, 5.714, -2.001], [2.001, 7.021, -2.001], [0.0, 10.119, 0.0], [2.001, 2.857, 0.0], [0.0, 4.406, 0.0], [-2.001, 2.857, 0.0], [4.002, 5.714, 2.001], [-2.001, 7.021, 2.001], [0.0, 5.714, 2.001], [2.001, 7.021, 2.001], [0.0, 10.119, 4.002], [2.001, 2.857, 4.002], [0.0, 4.406, 4.002], [-2.001, 2.857, 4.002], [4.002, 5.714, 6.003], [-2.001, 7.021, 6.003], [0.0, 5.714, 6.003], [2.001, 7.021, 6.003], [-0.011, 10.097, 7.936], [-0.007, 4.378, 7.979], [-2.014, 8.552, 8.032], [1.974, 8.561, 8.047], [-3.833, 5.826, 9.771], [0.108, 5.669, 9.955], [2.102, 7.022, 10.096], [-1.817, 7.103, 10.133], [1.801, 8.728, 11.553], [-2.365, 5.455, 11.665], [-0.305, 4.312, 12.04], [-2.255, 7.932, 12.19], [1.608, 6.365, 12.272], [-0.1, 8.083, 12.294], [3.772, 6.166, 12.393], [-0.118, 9.966, 13.262], [-0.509, 2.404, 13.239], [-0.59, 6.186, 13.296], [1.042, 4.309, 13.892], [-2.91, 6.279, 14.164], [1.094, 8.007, 14.17], [-1.43, 4.283, 14.74], [-1.378, 8.174, 14.79], [2.628, 6.129, 14.811], [0.233, 2.415, 15.642], [0.235, 6.171, 15.652], [0.258, 10.004, 15.702], [-2.118, 6.203, 16.438], [1.839, 4.291, 16.383], [1.885, 8.092, 16.446], [3.498, 6.19, 17.209], [-0.518, 4.292, 17.172], [-0.504, 8.108, 17.207], [1.115, 6.201, 17.995], [1.135, 9.999, 18.023], [1.116, 2.385, 17.993], [2.74, 4.287, 18.798], [-1.266, 2.375, 18.795], [-1.264, 6.201, 18.793], [-3.632, 6.193, 19.585], [0.347, 4.289, 19.559], [0.366, 8.093, 19.612]]}}, {"contact_face": "(101)", "contact_strains_percent": [-0.5, -3.1], "area_angstrom2": 114.3, "formula": "Ga35In35Ni96P72Ta24", "electron_barrier_eV": 0.76, "hole_barrier_eV": 0.97, "interface_energy_J_per_m2": 0.87, "k_mesh": [4, 2, 1], "largest_force_eV_per_angstrom": 0.118, "relaxation_settled": true, "thickest_mixed_layer_angstrom": 2.3, "contact_atoms": 120, "contact_atoms_over_3.6_angstrom_from_the_semiconductors": 58, "structure_from_the_learned_potential": {"lattice_angstrom": [[-8.004, 5.714, 0.0], [-4.002, -11.427, 0.0], [0.958, 5.607, 39.676]], "species": ["Ni", "Ni", "Ni", "Ni", "Ni", "Ni", "Ni", "Ni", "Ta", "Ta", "Ta", "Ta", "Ta", "Ta", "Ta", "Ta", "Ni", "Ni", "Ni", "Ni", "Ni", "Ni", "Ni", "Ni", "Ni", "Ni", "Ni", "P", "Ni", "Ni", "Ni", "Ni", "Ni", "Ni", "Ni", "Ni", "Ni", "P", "P", "P", "P", "Ni", "In", "In", "P", "In", "In", "In", "Ni", "Ni", "P", "P", "P", "P", "Ga", "Ga", "P", "Ga", "Ga", "Ga", "In", "In", "In", "In", "In", "P", "P", "P", "P", "P", "Ga", "P", "Ga", "P", "Ga", "P", "Ga", "P", "Ga", "P", "P", "In", "P", "In", "P", "In", "P", "In", "P", "In", "Ga", "P", "Ga", "P", "Ga", "P", "Ga", "P", "Ga", "P", "P", "In", "P", "In", "P", "In", "P", "In", "P", "In", "Ga", "P", "Ga", "P", "Ga", "P", "Ga", "P", "Ga", "P", "P", "In", "P", "In", "P", "In", "P", "In", "P", "In", "Ga", "P", "Ga", "P", "Ga", "P", "Ga", "P", "Ga", "P", "P", "P", "P", "P", "P", "In", "In", "In", "In", "In", "Ga", "Ga", "P", "Ga", "Ga", "Ga", "P", "P", "P", "P", "P", "In", "P", "P", "In", "P", "P", "In", "In", "In", "Ni", "Ga", "Ga", "P", "Ga", "Ga", "Ga", "P", "P", "P", "P", "Ni", "Ni", "Ni", "P", "Ni", "Ni", "Ni", "Ni", "Ni", "Ni", "Ni", "Ni", "Ni", "Ni", "Ni", "Ni", "Ni", "Ni", "Ni", "Ni", "Ni", "Ni", "Ni", "Ni", "Ni", "Ta", "Ta", "Ta", "Ta", "Ta", "Ta", "Ta", "Ta", "Ni", "Ni", "Ni", "Ni", "Ni", "Ni", "Ni", "Ni", "Ni", "Ni", "Ni", "Ni", "Ni", "Ni", "Ni", "Ni", "Ni", "Ni", "Ni", "Ni", "Ni", "Ni", "Ni", "Ni", "Ta", "Ta", "Ta", "Ta", "Ta", "Ta", "Ta", "Ta", "Ni", "Ni", "Ni", "Ni", "Ni", "Ni", "Ni", "Ni", "Ni", "Ni", "Ni", "Ni", "Ni", "Ni", "Ni", "Ni"], "cartesian_positions_angstrom": [[-2.428, -0.764, -16.427], [-4.958, -4.308, -16.402], [-8.456, -3.585, -16.378], [-5.924, -0.029, -16.373], [-9.435, 0.686, -16.369], [-7.481, -7.91, -16.383], [-6.949, 4.264, -16.378], [-3.935, -8.592, -16.372], [-7.01, -5.569, -15.607], [-3.528, -6.233, -15.572], [-5.969, -9.778, -15.594], [-7.956, -1.198, -15.544], [-10.502, -4.808, -15.573], [-8.982, 3.05, -15.529], [-4.466, -2.013, -15.489], [-5.568, 2.331, -15.453], [-3.986, 0.37, -14.94], [-0.592, -0.28, -14.8], [-6.575, -3.156, -14.768], [-9.046, -6.793, -14.764], [-10.089, -2.479, -14.725], [-3.003, -3.86, -14.708], [-5.581, -7.467, -14.709], [-7.577, 1.178, -14.618], [-5.183, -5.022, -14.006], [-9.604, -0.107, -13.956], [-3.622, 2.739, -13.888], [-8.443, -4.24, -13.847], [-2.557, -1.493, -13.823], [-4.103, -9.47, -13.77], [-7.235, 3.701, -13.727], [-5.904, -0.71, -13.639], [-3.73, -7.082, -13.14], [-7.27, -6.116, -13.141], [-8.162, -2.111, -13.138], [-10.228, -5.375, -13.178], [-2.241, 0.798, -13.137], [-4.498, 0.91, -12.959], [-3.348, -5.002, -12.869], [-7.805, -0.029, -12.678], [-0.272, -0.127, -12.582], [-6.422, 1.676, -12.373], [-9.143, 2.59, -12.364], [-5.87, -2.991, -12.24], [-3.93, -1.107, -12.105], [-5.799, -8.171, -12.014], [-5.18, 3.906, -12.007], [-10.287, -2.903, -11.847], [-5.15, -5.607, -11.694], [-9.732, -0.286, -11.553], [-6.068, 1.307, -10.177], [-6.168, -4.459, -10.142], [-2.107, 1.49, -10.07], [-1.861, -4.251, -10.05], [-0.159, 0.153, -10.038], [-8.128, -5.849, -10.086], [-10.069, -4.456, -9.922], [-4.043, 0.059, -9.965], [-3.743, -5.788, -9.903], [-7.995, 0.031, -9.783], [-6.02, 2.838, -8.099], [-5.952, -2.929, -8.066], [-6.032, -8.532, -7.983], [-10.001, -2.866, -7.968], [-1.972, -2.789, -7.938], [-8.002, 4.457, -8.076], [-4.007, -1.3, -8.018], [-8.03, -7.006, -7.996], [-3.977, -7.024, -7.948], [-7.97, -1.384, -7.938], [-8.004, -5.714, -6.003], [-6.003, 1.308, -6.003], [-8.004, 0.0, -6.003], [-10.005, -4.406, -6.003], [-4.002, -5.714, -6.003], [-2.001, 1.308, -6.003], [-4.002, 0.0, -6.003], [-6.003, -4.406, -6.003], [0.0, 0.0, -6.003], [-2.001, -4.406, -6.003], [-8.004, -7.021, -4.002], [-6.003, 2.857, -4.002], [-8.004, -1.308, -4.002], [-10.005, -2.857, -4.002], [-4.002, -7.021, -4.002], [-6.003, -8.57, -4.002], [-4.002, -1.308, -4.002], [-6.003, -2.857, -4.002], [-8.004, 4.406, -4.002], [-2.001, -2.857, -4.002], [-8.004, -5.714, -2.001], [-6.003, 1.308, -2.001], [-8.004, 0.0, -2.001], [-10.005, -4.406, -2.001], [-4.002, -5.714, -2.001], [-2.001, 1.308, -2.001], [-4.002, 0.0, -2.001], [-6.003, -4.406, -2.001], [0.0, 0.0, -2.001], [-2.001, -4.406, -2.001], [-8.004, -7.021, 0.0], [-6.003, 2.857, 0.0], [-8.004, -1.308, 0.0], [-10.005, -2.857, 0.0], [-4.002, -7.021, 0.0], [-6.003, -8.57, 0.0], [-4.002, -1.308, 0.0], [-6.003, -2.857, 0.0], [-8.004, 4.406, 0.0], [-2.001, -2.857, 0.0], [-8.004, -5.714, 2.001], [-6.003, 1.308, 2.001], [-8.004, 0.0, 2.001], [-10.005, -4.406, 2.001], [-4.002, -5.714, 2.001], [-2.001, 1.308, 2.001], [-4.002, 0.0, 2.001], [-6.003, -4.406, 2.001], [0.0, 0.0, 2.001], [-2.001, -4.406, 2.001], [-8.004, -7.021, 4.002], [-6.003, 2.857, 4.002], [-8.004, -1.308, 4.002], [-10.005, -2.857, 4.002], [-4.002, -7.021, 4.002], [-6.003, -8.57, 4.002], [-4.002, -1.308, 4.002], [-6.003, -2.857, 4.002], [-8.004, 4.406, 4.002], [-2.001, -2.857, 4.002], [-8.004, -5.714, 6.003], [-6.003, 1.308, 6.003], [-8.004, 0.0, 6.003], [-10.005, -4.406, 6.003], [-4.002, -5.714, 6.003], [-2.001, 1.308, 6.003], [-4.002, 0.0, 6.003], [-6.003, -4.406, 6.003], [0.0, 0.0, 6.003], [-2.001, -4.406, 6.003], [-8.017, -7.005, 7.952], [-7.972, 4.353, 7.95], [-4.011, -1.34, 7.985], [-8.019, -1.338, 7.99], [-4.013, -6.996, 8.026], [-6.008, -8.538, 7.959], [-10.032, -2.864, 8.025], [-5.98, 2.813, 8.033], [-6.011, -2.882, 8.051], [-2.0, -2.874, 8.054], [-7.952, 5.681, 9.885], [-8.003, -5.643, 9.885], [-1.955, 1.204, 9.837], [-3.983, -0.064, 9.982], [-8.043, -0.087, 9.998], [-4.041, -5.719, 10.044], [-6.027, 1.182, 10.014], [-1.999, -4.449, 10.09], [-10.012, -4.364, 10.092], [-6.021, -4.361, 10.144], [-8.014, -7.351, 11.482], [-5.853, -8.661, 11.778], [-8.088, 4.423, 11.866], [-3.872, -1.424, 11.943], [-6.163, 2.684, 12.016], [-8.024, -1.273, 12.079], [-4.082, -6.85, 12.138], [-10.106, -2.745, 12.13], [-6.05, -2.875, 12.284], [-2.324, -3.59, 12.455], [-1.92, -1.176, 13.195], [-10.703, -5.992, 13.454], [-7.68, -6.38, 13.479], [-2.116, 1.048, 13.705], [-4.4, -1.007, 14.285], [-3.442, -5.48, 14.306], [-7.967, -0.34, 14.325], [-5.652, 2.388, 14.583], [-10.448, -3.677, 14.627], [-6.879, -4.395, 14.643], [-0.783, -1.738, 14.94], [-6.431, -2.232, 14.971], [-5.663, -6.405, 14.971], [-2.751, -2.993, 14.982], [-6.113, -8.535, 15.016], [-9.074, -5.432, 15.018], [-4.353, -10.794, 15.028], [-7.708, 2.022, 15.066], [-3.831, 1.367, 15.099], [-9.995, -1.549, 15.149], [-8.018, -7.609, 15.532], [-6.733, 4.265, 15.625], [-6.004, 0.203, 15.696], [-4.952, -4.157, 15.736], [-2.459, -0.568, 15.762], [-4.092, -8.436, 15.805], [-8.496, -3.349, 15.868], [-9.569, 0.733, 15.905], [-4.522, -1.831, 16.616], [-8.027, -1.112, 16.689], [-3.654, -6.124, 16.701], [-7.138, -5.366, 16.716], [-10.593, -4.656, 16.761], [-5.557, 2.397, 16.823], [-6.06, -9.735, 16.856], [-1.084, -2.618, 16.86], [-6.578, -3.031, 17.479], [-5.718, -7.319, 17.501], [-3.17, -3.784, 17.508], [-0.566, -0.235, 17.538], [-7.634, 1.179, 17.543], [-10.151, -2.297, 17.546], [-4.122, 0.463, 17.563], [-9.153, -6.594, 17.57], [-6.165, -0.713, 18.345], [-5.216, -4.989, 18.352], [-2.662, -1.424, 18.371], [-9.706, 0.014, 18.372], [-8.682, -4.234, 18.372], [-4.192, -9.262, 18.391], [-7.166, 3.562, 18.398], [-3.699, 2.86, 18.404], [-4.726, -2.614, 19.156], [-2.215, 0.914, 19.196], [-3.77, -6.902, 19.149], [-9.238, 2.349, 19.201], [-10.731, -5.471, 19.188], [-8.224, -1.9, 19.156], [-5.731, 1.638, 19.199], [-7.252, -6.197, 19.175], [-4.279, -0.285, 20.014], [-5.786, -8.13, 19.996], [-3.296, -4.562, 19.99], [-0.763, -0.993, 20.007], [-10.284, -3.125, 20.007], [-7.785, 0.432, 20.0], [-9.285, -7.419, 20.028], [-6.786, -3.832, 19.973], [-3.826, 2.078, 20.837], [-5.351, -5.775, 20.821], [-2.823, -2.211, 20.823], [-4.331, -10.062, 20.847], [-9.847, -0.782, 20.812], [-7.338, 2.788, 20.846], [-8.833, -5.056, 20.839], [-6.348, -1.499, 20.825], [-5.892, 0.862, 21.647], [-7.39, -7.002, 21.696], [-4.886, -3.417, 21.631], [-2.383, 0.144, 21.665], [-3.882, -7.714, 21.66], [-9.396, 1.578, 21.656], [-6.881, 5.152, 21.671], [-8.408, -2.707, 21.693], [-4.444, -1.097, 22.475], [-5.934, -8.93, 22.497], [-3.438, -5.351, 22.457], [-0.924, -1.785, 22.51], [-10.431, -3.935, 22.522], [-7.955, -0.35, 22.464], [-5.434, 3.219, 22.506], [-6.945, -4.611, 22.439]]}, "structure_relaxed_in_r2scan": {"lattice_angstrom": [[-8.004, 5.714, 0.0], [-4.002, -11.427, 0.0], [0.941, 5.572, 39.682]], "species": ["Ni", "Ni", "Ni", "Ni", "Ni", "Ni", "Ni", "Ni", "Ta", "Ta", "Ta", "Ta", "Ta", "Ta", "Ta", "Ta", "Ni", "Ni", "Ni", "Ni", "Ni", "Ni", "Ni", "Ni", "Ni", "Ni", "Ni", "P", "Ni", "Ni", "Ni", "Ni", "Ni", "Ni", "Ni", "Ni", "Ni", "P", "P", "P", "P", "Ni", "In", "In", "P", "In", "In", "In", "Ni", "Ni", "P", "P", "P", "P", "Ga", "Ga", "P", "Ga", "Ga", "Ga", "In", "In", "In", "In", "In", "P", "P", "P", "P", "P", "Ga", "P", "Ga", "P", "Ga", "P", "Ga", "P", "Ga", "P", "P", "In", "P", "In", "P", "In", "P", "In", "P", "In", "Ga", "P", "Ga", "P", "Ga", "P", "Ga", "P", "Ga", "P", "P", "In", "P", "In", "P", "In", "P", "In", "P", "In", "Ga", "P", "Ga", "P", "Ga", "P", "Ga", "P", "Ga", "P", "P", "In", "P", "In", "P", "In", "P", "In", "P", "In", "Ga", "P", "Ga", "P", "Ga", "P", "Ga", "P", "Ga", "P", "P", "P", "P", "P", "P", "In", "In", "In", "In", "In", "Ga", "Ga", "P", "Ga", "Ga", "Ga", "P", "P", "P", "P", "P", "In", "P", "P", "In", "P", "P", "In", "In", "In", "Ni", "Ga", "Ga", "P", "Ga", "Ga", "Ga", "P", "P", "P", "P", "Ni", "Ni", "Ni", "P", "Ni", "Ni", "Ni", "Ni", "Ni", "Ni", "Ni", "Ni", "Ni", "Ni", "Ni", "Ni", "Ni", "Ni", "Ni", "Ni", "Ni", "Ni", "Ni", "Ni", "Ni", "Ta", "Ta", "Ta", "Ta", "Ta", "Ta", "Ta", "Ta", "Ni", "Ni", "Ni", "Ni", "Ni", "Ni", "Ni", "Ni", "Ni", "Ni", "Ni", "Ni", "Ni", "Ni", "Ni", "Ni", "Ni", "Ni", "Ni", "Ni", "Ni", "Ni", "Ni", "Ni", "Ta", "Ta", "Ta", "Ta", "Ta", "Ta", "Ta", "Ta", "Ni", "Ni", "Ni", "Ni", "Ni", "Ni", "Ni", "Ni", "Ni", "Ni", "Ni", "Ni", "Ni", "Ni", "Ni", "Ni"], "cartesian_positions_angstrom": [[-2.42, -0.755, -16.442], [-4.962, -4.301, -16.401], [-8.45, -3.578, -16.38], [-5.93, -0.009, -16.396], [-9.441, 0.688, -16.378], [-7.472, -7.897, -16.392], [-6.95, 4.274, -16.396], [-3.922, -8.584, -16.364], [-7.013, -5.559, -15.602], [-3.531, -6.226, -15.553], [-5.958, -9.763, -15.585], [-7.958, -1.18, -15.541], [-10.498, -4.818, -15.546], [-8.984, 3.048, -15.516], [-4.466, -1.99, -15.513], [-5.553, 2.33, -15.472], [-3.981, 0.373, -14.974], [-0.592, -0.281, -14.819], [-6.568, -3.124, -14.766], [-9.051, -6.804, -14.773], [-10.082, -2.466, -14.702], [-3.035, -3.851, -14.734], [-5.59, -7.453, -14.677], [-7.567, 1.209, -14.634], [-5.224, -5.014, -13.986], [-9.603, -0.073, -13.974], [-3.615, 2.718, -13.891], [-8.403, -4.194, -13.846], [-2.575, -1.51, -13.865], [-4.082, -9.49, -13.771], [-7.241, 3.724, -13.729], [-5.903, -0.712, -13.674], [-3.722, -7.09, -13.123], [-7.303, -6.101, -13.14], [-8.166, -2.088, -13.109], [-10.141, -5.363, -13.139], [-2.232, 0.755, -13.168], [-4.49, 0.907, -12.998], [-3.357, -4.994, -12.891], [-7.802, -0.005, -12.71], [-0.211, -0.106, -12.612], [-6.407, 1.663, -12.371], [-9.13, 2.611, -12.376], [-5.872, -2.971, -12.239], [-3.874, -1.049, -12.089], [-5.782, -8.201, -12.016], [-5.176, 3.884, -12.021], [-10.264, -2.915, -11.831], [-5.177, -5.627, -11.7], [-9.714, -0.328, -11.562], [-6.066, 1.286, -10.169], [-6.19, -4.455, -10.167], [-2.12, 1.51, -10.046], [-1.872, -4.227, -10.101], [-0.183, 0.158, -10.048], [-8.147, -5.834, -10.087], [-10.1, -4.468, -9.905], [-4.035, 0.061, -9.936], [-3.697, -5.874, -9.982], [-8.014, 0.019, -9.801], [-6.031, 2.826, -8.1], [-5.958, -2.945, -8.084], [-6.029, -8.519, -7.971], [-10.006, -2.863, -7.97], [-1.979, -2.814, -7.959], [-8.016, 4.446, -8.08], [-4.012, -1.313, -8.002], [-8.041, -7.012, -7.988], [-3.976, -7.015, -7.948], [-7.975, -1.382, -7.934], [-8.004, -5.714, -6.003], [-6.003, 1.308, -6.003], [-8.004, 0.0, -6.003], [-10.005, -4.406, -6.003], [-4.002, -5.714, -6.003], [-2.001, 1.308, -6.003], [-4.002, 0.0, -6.003], [-6.003, -4.406, -6.003], [0.0, 0.0, -6.003], [-2.001, -4.406, -6.003], [-8.004, -7.021, -4.002], [-6.003, 2.857, -4.002], [-8.004, -1.308, -4.002], [-10.005, -2.857, -4.002], [-4.002, -7.021, -4.002], [-6.003, -8.57, -4.002], [-4.002, -1.308, -4.002], [-6.003, -2.857, -4.002], [-8.004, 4.406, -4.002], [-2.001, -2.857, -4.002], [-8.004, -5.714, -2.001], [-6.003, 1.308, -2.001], [-8.004, 0.0, -2.001], [-10.005, -4.406, -2.001], [-4.002, -5.714, -2.001], [-2.001, 1.308, -2.001], [-4.002, 0.0, -2.001], [-6.003, -4.406, -2.001], [0.0, 0.0, -2.001], [-2.001, -4.406, -2.001], [-8.004, -7.021, 0.0], [-6.003, 2.857, 0.0], [-8.004, -1.308, 0.0], [-10.005, -2.857, 0.0], [-4.002, -7.021, 0.0], [-6.003, -8.57, 0.0], [-4.002, -1.308, 0.0], [-6.003, -2.857, 0.0], [-8.004, 4.406, 0.0], [-2.001, -2.857, 0.0], [-8.004, -5.714, 2.001], [-6.003, 1.308, 2.001], [-8.004, 0.0, 2.001], [-10.005, -4.406, 2.001], [-4.002, -5.714, 2.001], [-2.001, 1.308, 2.001], [-4.002, 0.0, 2.001], [-6.003, -4.406, 2.001], [0.0, 0.0, 2.001], [-2.001, -4.406, 2.001], [-8.004, -7.021, 4.002], [-6.003, 2.857, 4.002], [-8.004, -1.308, 4.002], [-10.005, -2.857, 4.002], [-4.002, -7.021, 4.002], [-6.003, -8.57, 4.002], [-4.002, -1.308, 4.002], [-6.003, -2.857, 4.002], [-8.004, 4.406, 4.002], [-2.001, -2.857, 4.002], [-8.004, -5.714, 6.003], [-6.003, 1.308, 6.003], [-8.004, 0.0, 6.003], [-10.005, -4.406, 6.003], [-4.002, -5.714, 6.003], [-2.001, 1.308, 6.003], [-4.002, 0.0, 6.003], [-6.003, -4.406, 6.003], [0.0, 0.0, 6.003], [-2.001, -4.406, 6.003], [-8.016, -7.01, 7.95], [-7.978, 4.358, 7.943], [-4.003, -1.338, 7.977], [-8.008, -1.34, 7.981], [-4.01, -7.01, 8.002], [-6.008, -8.543, 7.971], [-10.019, -2.867, 8.035], [-5.987, 2.817, 8.037], [-6.002, -2.889, 8.066], [-1.999, -2.877, 8.063], [-7.936, 5.682, 9.885], [-7.983, -5.651, 9.89], [-1.946, 1.217, 9.861], [-3.978, -0.057, 9.976], [-8.032, -0.084, 9.991], [-4.022, -5.746, 10.021], [-6.019, 1.194, 10.01], [-1.999, -4.458, 10.08], [-9.993, -4.37, 10.096], [-5.999, -4.369, 10.156], [-7.992, -7.346, 11.507], [-5.843, -8.67, 11.824], [-8.068, 4.435, 11.862], [-3.865, -1.368, 11.944], [-6.139, 2.715, 12.006], [-8.007, -1.262, 12.072], [-4.047, -6.883, 12.11], [-10.065, -2.756, 12.148], [-6.004, -2.834, 12.281], [-2.398, -3.627, 12.459], [-1.924, -1.239, 13.144], [-10.771, -5.933, 13.485], [-7.688, -6.32, 13.486], [-2.077, 0.984, 13.741], [-4.387, -1.052, 14.314], [-3.489, -5.558, 14.3], [-7.966, -0.332, 14.327], [-5.672, 2.336, 14.555], [-10.439, -3.66, 14.696], [-6.892, -4.388, 14.692], [-0.796, -1.769, 14.913], [-6.424, -2.235, 14.926], [-5.737, -6.38, 15.001], [-2.766, -2.998, 14.966], [-6.114, -8.515, 15.062], [-9.1, -5.448, 15.041], [-4.319, -10.718, 15.082], [-7.713, 2.017, 15.074], [-3.809, 1.392, 15.096], [-9.969, -1.546, 15.112], [-8.044, -7.614, 15.506], [-6.744, 4.253, 15.608], [-5.988, 0.217, 15.685], [-4.93, -4.132, 15.723], [-2.427, -0.529, 15.704], [-4.098, -8.388, 15.832], [-8.488, -3.349, 15.9], [-9.592, 0.732, 15.898], [-4.525, -1.828, 16.633], [-8.015, -1.106, 16.681], [-3.67, -6.104, 16.705], [-7.144, -5.362, 16.755], [-10.597, -4.654, 16.794], [-5.547, 2.398, 16.815], [-6.068, -9.723, 16.872], [-1.09, -2.615, 16.857], [-6.574, -3.013, 17.476], [-5.71, -7.303, 17.517], [-3.157, -3.774, 17.506], [-0.587, -0.218, 17.533], [-7.633, 1.199, 17.528], [-10.149, -2.275, 17.52], [-4.119, 0.473, 17.553], [-9.158, -6.582, 17.559], [-6.166, -0.704, 18.351], [-5.212, -4.973, 18.365], [-2.664, -1.415, 18.38], [-9.696, 0.02, 18.373], [-8.691, -4.223, 18.387], [-4.194, -9.252, 18.402], [-7.174, 3.57, 18.396], [-3.703, 2.864, 18.41], [-4.723, -2.607, 19.161], [-2.22, 0.915, 19.211], [-3.77, -6.896, 19.156], [-9.24, 2.352, 19.214], [-10.738, -5.47, 19.196], [-8.225, -1.894, 19.16], [-5.736, 1.639, 19.207], [-7.257, -6.183, 19.185], [-4.283, -0.284, 20.011], [-5.794, -8.129, 20.0], [-3.299, -4.562, 19.989], [-0.769, -0.994, 20.008], [-10.292, -3.122, 19.997], [-7.789, 0.432, 19.996], [-9.292, -7.42, 20.016], [-6.789, -3.83, 19.97], [-3.838, 2.075, 20.84], [-5.349, -5.781, 20.821], [-2.827, -2.215, 20.833], [-4.34, -10.066, 20.844], [-9.857, -0.784, 20.815], [-7.344, 2.784, 20.848], [-8.843, -5.059, 20.836], [-6.353, -1.506, 20.824], [-5.904, 0.852, 21.657], [-7.399, -7.009, 21.692], [-4.89, -3.424, 21.634], [-2.396, 0.13, 21.678], [-3.89, -7.725, 21.667], [-9.399, 1.57, 21.674], [-6.893, 5.138, 21.676], [-8.416, -2.718, 21.684], [-4.46, -1.12, 22.489], [-5.945, -8.951, 22.481], [-3.44, -5.358, 22.463], [-0.934, -1.798, 22.509], [-10.449, -3.954, 22.512], [-7.966, -0.376, 22.458], [-5.447, 3.204, 22.49], [-6.95, -4.622, 22.422]]}}, {"contact_face": "(101)", "contact_strains_percent": [6.4, -3.5], "area_angstrom2": 91.5, "formula": "Ga31In29Ni84P61Ta24", "electron_barrier_eV": 0.85, "hole_barrier_eV": 0.88, "interface_energy_J_per_m2": 0.72, "rough_electron_barriers_at_the_semiconductors_upper_and_lower_faces_from_the_field_in_its_middle_eV": [0.76, 0.94], "k_mesh": [4, 2, 1], "largest_force_eV_per_angstrom": 0.114, "relaxation_settled": true, "thickest_mixed_layer_angstrom": 1.1, "contact_atoms": 108, "contact_atoms_over_3.6_angstrom_from_the_semiconductors": 62, "structure_from_the_learned_potential": {"lattice_angstrom": [[4.002, 5.714, 0.0], [-12.006, 5.714, 0.0], [2.69, -0.093, 43.795]], "species": ["Ni", "Ni", "Ni", "Ni", "Ni", "Ni", "Ta", "Ta", "Ta", "Ta", "Ta", "Ta", "Ni", "Ni", "Ni", "Ni", "Ni", "Ni", "Ni", "Ni", "Ni", "Ni", "Ni", "Ni", "Ni", "Ni", "P", "Ni", "P", "P", "Ni", "P", "Ni", "Ni", "Ga", "In", "Ga", "P", "Ga", "Ga", "In", "In", "In", "In", "P", "P", "P", "P", "P", "P", "P", "Ga", "P", "Ga", "Ga", "Ga", "In", "In", "In", "In", "P", "P", "P", "P", "Ga", "P", "Ga", "P", "Ga", "P", "Ga", "P", "P", "In", "P", "In", "P", "In", "P", "In", "Ga", "P", "Ga", "P", "Ga", "P", "Ga", "P", "P", "In", "P", "In", "P", "In", "P", "In", "Ga", "P", "Ga", "P", "Ga", "P", "Ga", "P", "P", "In", "P", "In", "P", "In", "P", "In", "Ga", "P", "Ga", "P", "Ga", "P", "Ga", "P", "P", "P", "P", "P", "In", "In", "In", "In", "Ga", "Ga", "Ga", "P", "P", "P", "Ga", "P", "P", "P", "In", "In", "In", "In", "P", "P", "Ga", "Ni", "Ga", "Ga", "P", "P", "Ni", "Ni", "Ni", "Ni", "Ni", "P", "P", "Ni", "Ni", "Ni", "Ni", "Ni", "Ni", "Ta", "Ta", "Ta", "Ta", "Ta", "Ta", "Ni", "Ni", "Ni", "Ni", "Ni", "Ni", "Ni", "Ni", "Ni", "Ni", "Ni", "Ni", "Ni", "Ni", "Ni", "Ni", "Ni", "Ni", "Ta", "Ta", "Ta", "Ta", "Ta", "Ta", "Ni", "Ni", "Ni", "Ni", "Ni", "Ni", "Ni", "Ni", "Ni", "Ni", "Ni", "Ni", "Ni", "Ni", "Ni", "Ni", "Ni", "Ni", "Ta", "Ta", "Ta", "Ta", "Ta", "Ta", "Ni", "Ni", "Ni", "Ni", "Ni", "Ni", "Ni", "Ni", "Ni", "Ni", "Ni", "Ni"], "cartesian_positions_angstrom": [[-3.453, 6.69, -18.511], [-5.44, 3.784, -18.507], [-8.082, 7.615, -18.502], [-6.039, 10.449, -18.488], [-0.745, 2.861, -18.45], [1.28, 5.725, -18.428], [-1.261, 5.235, -17.738], [-8.489, 10.042, -17.734], [-5.995, 6.16, -17.697], [-10.541, 7.103, -17.675], [-3.854, 9.044, -17.621], [-3.162, 2.354, -17.442], [-3.857, 4.858, -17.039], [-1.707, 7.613, -16.981], [1.094, 3.751, -16.989], [-6.323, 8.541, -16.939], [-8.397, 5.743, -16.904], [-0.958, 1.021, -16.832], [-8.808, 8.169, -16.076], [-6.802, 10.96, -15.951], [-4.449, 7.002, -15.936], [0.311, 5.93, -15.916], [-1.113, 3.587, -15.813], [-6.122, 4.543, -15.588], [2.816, 4.79, -15.332], [-2.312, 5.865, -15.289], [-3.271, 3.829, -15.243], [-4.71, 9.486, -15.218], [-2.816, 8.18, -15.187], [-7.082, 9.012, -14.989], [0.856, 1.855, -14.906], [0.902, 3.993, -14.863], [-0.742, 7.928, -14.649], [-6.533, 6.928, -14.569], [-9.162, 6.399, -14.599], [-1.943, 1.49, -14.365], [-4.478, 5.686, -13.872], [-7.493, 5.081, -13.817], [-0.616, 5.756, -13.617], [-7.699, 11.347, -13.63], [-6.019, 8.323, -12.332], [-10.156, 8.473, -12.36], [-1.722, 8.319, -12.192], [-2.029, 2.887, -11.947], [-7.858, 4.076, -11.906], [-4.025, 4.489, -11.858], [-8.017, 9.936, -11.839], [-0.03, 4.442, -11.772], [-10.005, 6.972, -10.19], [-6.015, 7.022, -10.088], [-1.973, 7.015, -10.0], [-7.978, 5.659, -10.04], [-1.994, 1.294, -9.966], [-8.007, 11.381, -9.949], [-4.012, 5.757, -9.913], [0.007, 5.727, -9.824], [-9.979, 8.487, -8.095], [-6.016, 8.55, -8.046], [-2.005, 8.59, -8.014], [-1.994, 2.867, -7.986], [-8.022, 4.407, -8.013], [-8.012, 10.093, -7.972], [-3.998, 4.411, -7.969], [0.039, 4.351, -7.931], [-8.004, 5.714, -6.003], [-6.003, 7.021, -6.003], [-4.002, 5.714, -6.003], [-2.001, 7.021, -6.003], [4.002, 5.714, -6.003], [-10.005, 7.021, -6.003], [0.0, 5.714, -6.003], [-2.001, 1.308, -6.003], [-8.004, 4.406, -4.002], [-6.003, 8.57, -4.002], [-4.002, 4.406, -4.002], [-6.003, 2.857, -4.002], [-8.004, 10.119, -4.002], [2.001, 2.857, -4.002], [0.0, 4.406, -4.002], [-2.001, 2.857, -4.002], [-8.004, 5.714, -2.001], [-6.003, 7.021, -2.001], [-4.002, 5.714, -2.001], [-2.001, 7.021, -2.001], [4.002, 5.714, -2.001], [-10.005, 7.021, -2.001], [0.0, 5.714, -2.001], [-2.001, 1.308, -2.001], [-8.004, 4.406, 0.0], [-6.003, 8.57, 0.0], [-4.002, 4.406, 0.0], [-6.003, 2.857, 0.0], [-8.004, 10.119, 0.0], [2.001, 2.857, 0.0], [0.0, 4.406, 0.0], [-2.001, 2.857, 0.0], [-8.004, 5.714, 2.001], [-6.003, 7.021, 2.001], [-4.002, 5.714, 2.001], [-2.001, 7.021, 2.001], [4.002, 5.714, 2.001], [-10.005, 7.021, 2.001], [0.0, 5.714, 2.001], [-2.001, 1.308, 2.001], [-8.004, 4.406, 4.002], [-6.003, 8.57, 4.002], [-4.002, 4.406, 4.002], [-6.003, 2.857, 4.002], [-8.004, 10.119, 4.002], [2.001, 2.857, 4.002], [0.0, 4.406, 4.002], [-2.001, 2.857, 4.002], [-8.004, 5.714, 6.003], [-6.003, 7.021, 6.003], [-4.002, 5.714, 6.003], [-2.001, 7.021, 6.003], [4.002, 5.714, 6.003], [-10.005, 7.021, 6.003], [0.0, 5.714, 6.003], [-2.001, 1.308, 6.003], [-4.025, 4.376, 7.953], [-8.008, 4.424, 7.997], [-7.987, 10.138, 8.029], [-0.001, 4.395, 8.046], [-6.003, 8.59, 7.974], [-2.005, 2.853, 7.992], [-2.022, 8.552, 8.008], [-9.994, 8.575, 8.027], [-4.033, 5.678, 9.913], [-8.02, 5.772, 9.95], [-7.98, 11.458, 10.03], [-2.01, 1.238, 9.944], [-6.007, 7.021, 9.98], [-2.034, 6.925, 9.968], [-0.023, 5.624, 10.12], [-10.001, 7.096, 10.111], [-3.945, 4.163, 11.708], [-7.93, 4.408, 11.861], [-6.027, 8.702, 11.846], [-1.845, 2.782, 11.9], [-2.022, 8.434, 11.956], [-9.966, 8.704, 12.112], [-7.982, 10.349, 12.157], [0.106, 4.715, 12.374], [2.926, 6.205, 13.788], [-0.334, 2.977, 13.849], [-4.19, 4.84, 13.888], [-8.375, 5.432, 13.926], [-1.752, 7.302, 14.263], [-6.103, 8.119, 14.32], [-8.364, 7.945, 14.329], [0.178, 5.934, 14.438], [-7.021, 10.451, 14.568], [-6.393, 3.965, 14.813], [-4.284, 7.012, 14.862], [1.671, 2.745, 14.888], [-2.213, 3.444, 14.984], [-4.283, 2.656, 15.539], [-2.291, 5.599, 15.576], [-6.817, 6.42, 15.601], [-4.86, 9.387, 15.649], [2.538, 4.643, 15.632], [0.239, 1.36, 15.648], [-9.449, 6.074, 16.31], [-0.08, 4.113, 16.317], [1.792, 6.964, 16.375], [-4.81, 5.078, 16.49], [-7.361, 8.903, 16.506], [-2.759, 7.999, 16.57], [-0.577, 6.494, 17.207], [-9.921, 8.427, 17.226], [-7.261, 4.659, 17.262], [-2.59, 3.688, 17.26], [-5.23, 7.484, 17.287], [-7.882, 11.21, 17.332], [-0.423, 2.228, 17.982], [-7.773, 6.989, 18.016], [1.597, 5.083, 18.017], [-5.689, 9.91, 18.042], [-3.061, 6.032, 18.054], [-4.981, 3.17, 18.073], [-0.855, 4.602, 18.814], [-10.189, 6.534, 18.835], [-5.529, 5.565, 18.884], [-2.866, 1.752, 18.832], [-8.23, 9.35, 18.892], [-3.541, 8.44, 18.914], [1.29, 3.19, 19.656], [-8.008, 5.12, 19.696], [-3.33, 4.156, 19.705], [3.32, 6.056, 19.662], [-6.043, 7.967, 19.656], [-1.35, 6.985, 19.656], [0.839, 5.586, 20.459], [-8.512, 7.498, 20.473], [-3.832, 6.548, 20.474], [-1.168, 2.731, 20.448], [-6.508, 10.363, 20.461], [-5.822, 3.676, 20.471], [-1.613, 5.113, 21.281], [-10.989, 7.024, 21.286], [-6.3, 6.074, 21.285], [-3.659, 2.24, 21.274], [-8.998, 9.881, 21.279], [-4.336, 8.927, 21.281], [0.534, 3.683, 22.107], [-8.81, 5.602, 22.1], [-4.13, 4.639, 22.098], [2.544, 6.545, 22.1], [-6.799, 8.452, 22.089], [-2.119, 7.481, 22.093], [-9.287, 7.997, 22.894], [-6.624, 4.161, 22.872], [-1.963, 3.214, 22.874], [-7.29, 10.847, 22.9], [-4.6, 7.034, 22.899], [0.078, 6.071, 22.929], [2.253, 4.668, 23.704], [-7.095, 6.558, 23.688], [-2.434, 5.606, 23.698], [0.246, 1.804, 23.754], [-5.091, 9.434, 23.678], [-4.442, 2.76, 23.691], [-0.281, 4.124, 24.539], [-9.592, 6.131, 24.515], [-4.927, 5.108, 24.501], [-2.157, 1.354, 24.54], [-7.546, 8.932, 24.487], [-2.863, 7.983, 24.52]]}, "structure_relaxed_in_r2scan": {"lattice_angstrom": [[4.002, 5.714, 0.0], [-12.006, 5.714, 0.0], [2.623, -0.07, 43.78]], "species": ["Ni", "Ni", "Ni", "Ni", "Ni", "Ni", "Ta", "Ta", "Ta", "Ta", "Ta", "Ta", "Ni", "Ni", "Ni", "Ni", "Ni", "Ni", "Ni", "Ni", "Ni", "Ni", "Ni", "Ni", "Ni", "Ni", "P", "Ni", "P", "P", "Ni", "P", "Ni", "Ni", "Ga", "In", "Ga", "P", "Ga", "Ga", "In", "In", "In", "In", "P", "P", "P", "P", "P", "P", "P", "Ga", "P", "Ga", "Ga", "Ga", "In", "In", "In", "In", "P", "P", "P", "P", "Ga", "P", "Ga", "P", "Ga", "P", "Ga", "P", "P", "In", "P", "In", "P", "In", "P", "In", "Ga", "P", "Ga", "P", "Ga", "P", "Ga", "P", "P", "In", "P", "In", "P", "In", "P", "In", "Ga", "P", "Ga", "P", "Ga", "P", "Ga", "P", "P", "In", "P", "In", "P", "In", "P", "In", "Ga", "P", "Ga", "P", "Ga", "P", "Ga", "P", "P", "P", "P", "P", "In", "In", "In", "In", "Ga", "Ga", "Ga", "P", "P", "P", "Ga", "P", "P", "P", "In", "In", "In", "In", "P", "P", "Ga", "Ni", "Ga", "Ga", "P", "P", "Ni", "Ni", "Ni", "Ni", "Ni", "P", "P", "Ni", "Ni", "Ni", "Ni", "Ni", "Ni", "Ta", "Ta", "Ta", "Ta", "Ta", "Ta", "Ni", "Ni", "Ni", "Ni", "Ni", "Ni", "Ni", "Ni", "Ni", "Ni", "Ni", "Ni", "Ni", "Ni", "Ni", "Ni", "Ni", "Ni", "Ta", "Ta", "Ta", "Ta", "Ta", "Ta", "Ni", "Ni", "Ni", "Ni", "Ni", "Ni", "Ni", "Ni", "Ni", "Ni", "Ni", "Ni", "Ni", "Ni", "Ni", "Ni", "Ni", "Ni", "Ta", "Ta", "Ta", "Ta", "Ta", "Ta", "Ni", "Ni", "Ni", "Ni", "Ni", "Ni", "Ni", "Ni", "Ni", "Ni", "Ni", "Ni"], "cartesian_positions_angstrom": [[-3.424, 6.675, -18.513], [-5.423, 3.789, -18.53], [-8.045, 7.613, -18.497], [-6.027, 10.45, -18.493], [-0.696, 2.865, -18.472], [1.307, 5.718, -18.415], [-1.248, 5.236, -17.742], [-8.494, 10.042, -17.749], [-5.979, 6.178, -17.697], [-10.483, 7.111, -17.653], [-3.843, 9.036, -17.643], [-3.124, 2.359, -17.447], [-3.864, 4.854, -17.046], [-1.667, 7.615, -16.994], [1.109, 3.737, -16.973], [-6.296, 8.548, -16.944], [-8.354, 5.73, -16.913], [-0.904, 1.04, -16.869], [-8.757, 8.232, -16.046], [-6.852, 10.95, -15.966], [-4.472, 6.966, -15.882], [0.296, 5.952, -15.915], [-1.094, 3.564, -15.816], [-6.166, 4.556, -15.603], [2.72, 4.899, -15.382], [-2.296, 5.84, -15.322], [-3.225, 3.807, -15.28], [-4.698, 9.519, -15.252], [-2.836, 8.173, -15.246], [-6.98, 8.992, -14.946], [0.85, 1.868, -14.922], [0.872, 4.022, -14.847], [-0.766, 7.981, -14.655], [-6.525, 6.891, -14.53], [-9.176, 6.387, -14.674], [-1.95, 1.523, -14.359], [-4.469, 5.59, -13.904], [-7.549, 5.08, -13.799], [-0.61, 5.837, -13.6], [-7.723, 11.313, -13.697], [-6.082, 8.305, -12.306], [-10.209, 8.481, -12.379], [-1.735, 8.296, -12.189], [-2.052, 2.89, -11.939], [-7.895, 4.037, -11.914], [-4.055, 4.478, -11.847], [-8.054, 9.959, -11.859], [-0.066, 4.463, -11.786], [-10.012, 6.969, -10.198], [-6.039, 7.004, -10.072], [-1.99, 7.018, -9.976], [-7.996, 5.632, -10.047], [-2.012, 1.301, -9.954], [-8.022, 11.392, -9.959], [-4.02, 5.76, -9.91], [-0.011, 5.727, -9.824], [-9.985, 8.482, -8.105], [-6.03, 8.549, -8.047], [-2.011, 8.593, -8.01], [-1.999, 2.867, -7.987], [-8.032, 4.401, -8.005], [-8.022, 10.1, -7.977], [-4.003, 4.412, -7.964], [0.036, 4.351, -7.929], [-8.004, 5.714, -6.003], [-6.003, 7.021, -6.003], [-4.002, 5.714, -6.003], [-2.001, 7.021, -6.003], [4.002, 5.714, -6.003], [-10.005, 7.021, -6.003], [0.0, 5.714, -6.003], [-2.001, 1.308, -6.003], [-8.004, 4.406, -4.002], [-6.003, 8.57, -4.002], [-4.002, 4.406, -4.002], [-6.003, 2.857, -4.002], [-8.004, 10.119, -4.002], [2.001, 2.857, -4.002], [0.0, 4.406, -4.002], [-2.001, 2.857, -4.002], [-8.004, 5.714, -2.001], [-6.003, 7.021, -2.001], [-4.002, 5.714, -2.001], [-2.001, 7.021, -2.001], [4.002, 5.714, -2.001], [-10.005, 7.021, -2.001], [0.0, 5.714, -2.001], [-2.001, 1.308, -2.001], [-8.004, 4.406, 0.0], [-6.003, 8.57, 0.0], [-4.002, 4.406, 0.0], [-6.003, 2.857, 0.0], [-8.004, 10.119, 0.0], [2.001, 2.857, 0.0], [0.0, 4.406, 0.0], [-2.001, 2.857, 0.0], [-8.004, 5.714, 2.001], [-6.003, 7.021, 2.001], [-4.002, 5.714, 2.001], [-2.001, 7.021, 2.001], [4.002, 5.714, 2.001], [-10.005, 7.021, 2.001], [0.0, 5.714, 2.001], [-2.001, 1.308, 2.001], [-8.004, 4.406, 4.002], [-6.003, 8.57, 4.002], [-4.002, 4.406, 4.002], [-6.003, 2.857, 4.002], [-8.004, 10.119, 4.002], [2.001, 2.857, 4.002], [0.0, 4.406, 4.002], [-2.001, 2.857, 4.002], [-8.004, 5.714, 6.003], [-6.003, 7.021, 6.003], [-4.002, 5.714, 6.003], [-2.001, 7.021, 6.003], [4.002, 5.714, 6.003], [-10.005, 7.021, 6.003], [0.0, 5.714, 6.003], [-2.001, 1.308, 6.003], [-4.021, 4.38, 7.956], [-8.0, 4.427, 7.997], [-7.978, 10.146, 8.023], [0.003, 4.392, 8.025], [-5.996, 8.588, 7.983], [-2.002, 2.852, 7.994], [-2.018, 8.549, 8.017], [-9.984, 8.578, 8.03], [-4.025, 5.683, 9.922], [-8.019, 5.783, 9.952], [-7.966, 11.472, 10.022], [-2.007, 1.236, 9.933], [-5.999, 7.03, 9.993], [-2.016, 6.92, 9.969], [-0.008, 5.605, 10.103], [-9.986, 7.125, 10.122], [-3.924, 4.158, 11.721], [-7.92, 4.414, 11.865], [-6.013, 8.71, 11.864], [-1.818, 2.751, 11.915], [-2.011, 8.441, 11.947], [-9.922, 8.749, 12.139], [-7.937, 10.395, 12.141], [0.123, 4.706, 12.356], [2.987, 6.232, 13.791], [-0.328, 2.992, 13.887], [-4.14, 4.791, 13.911], [-8.316, 5.379, 13.958], [-1.802, 7.346, 14.273], [-6.116, 8.122, 14.34], [-8.364, 7.85, 14.352], [0.21, 5.883, 14.487], [-6.974, 10.458, 14.634], [-6.35, 3.951, 14.836], [-4.292, 6.987, 14.863], [1.698, 2.746, 14.852], [-2.247, 3.436, 14.996], [-4.304, 2.594, 15.585], [-2.271, 5.618, 15.576], [-6.78, 6.402, 15.613], [-4.842, 9.358, 15.657], [2.549, 4.644, 15.626], [0.277, 1.374, 15.684], [-9.428, 6.054, 16.331], [-0.078, 4.076, 16.337], [1.809, 6.975, 16.384], [-4.772, 5.063, 16.502], [-7.358, 8.881, 16.535], [-2.755, 7.972, 16.602], [-0.556, 6.46, 17.205], [-9.928, 8.407, 17.221], [-7.23, 4.633, 17.266], [-2.581, 3.679, 17.282], [-5.219, 7.462, 17.296], [-7.865, 11.197, 17.326], [-0.426, 2.22, 18.002], [-7.755, 6.957, 18.022], [1.613, 5.067, 18.003], [-5.672, 9.899, 18.037], [-3.046, 6.013, 18.066], [-4.977, 3.161, 18.076], [-0.855, 4.602, 18.825], [-10.186, 6.527, 18.834], [-5.535, 5.559, 18.881], [-2.86, 1.739, 18.831], [-8.228, 9.334, 18.886], [-3.537, 8.433, 18.919], [1.287, 3.196, 19.662], [-8.014, 5.112, 19.709], [-3.334, 4.148, 19.717], [3.313, 6.052, 19.658], [-6.05, 7.97, 19.662], [-1.356, 6.988, 19.659], [0.836, 5.582, 20.458], [-8.519, 7.49, 20.474], [-3.845, 6.543, 20.471], [-1.17, 2.73, 20.443], [-6.519, 10.363, 20.458], [-5.829, 3.681, 20.471], [-1.614, 5.126, 21.285], [-11.012, 7.026, 21.277], [-6.321, 6.088, 21.283], [-3.67, 2.225, 21.27], [-9.01, 9.892, 21.27], [-4.355, 8.924, 21.276], [0.519, 3.687, 22.1], [-8.825, 5.604, 22.093], [-4.147, 4.644, 22.095], [2.534, 6.556, 22.093], [-6.813, 8.458, 22.084], [-2.139, 7.488, 22.082], [-9.308, 8.005, 22.877], [-6.643, 4.173, 22.857], [-1.986, 3.226, 22.851], [-7.301, 10.855, 22.9], [-4.617, 7.036, 22.892], [0.076, 6.073, 22.935], [2.234, 4.686, 23.692], [-7.121, 6.572, 23.684], [-2.455, 5.621, 23.688], [0.228, 1.814, 23.743], [-5.116, 9.442, 23.67], [-4.478, 2.767, 23.675], [-0.317, 4.122, 24.519], [-9.602, 6.152, 24.494], [-4.978, 5.125, 24.489], [-2.179, 1.377, 24.525], [-7.596, 8.95, 24.471], [-2.909, 8.007, 24.496]]}}], "notes_on_the_results": {"notes": ["in cell 1 the two interfaces together are rich in the semiconductor's anions, as the search could choose among a face's endings and add atoms; a real contact with fewer to draw on could have another barrier", "in 2 of its 3 cells the two crystals have mixed, so the interface isn't abrupt: the barrier there is that of the mixed layer found, and not of the contact's own crystal and face, and the interface energy includes the heat of that reaction, as far as this thin cell and short search let it go", "the search could add or remove atoms at the chemical potentials given, as if from a reservoir, and the interface energy includes what that gained; had the two crystals been their only source, with pure elements left over or the alloy's proportions shifted, the same cells would give 1.25 J/m², or less if those elements reacted in turn"]}, "run_times": ["structure search with the learned potential PET-MAD, 6 runs (95 to 262 atoms): 463 to 1,525 s each on 16 vCPUs (AMD EPYC).", "r²SCAN relaxation in our DFT code (97 atoms): 65 s on 16 vCPUs (AMD EPYC).", "r²SCAN single point in our DFT code (97 atoms): 349 s on 16 vCPUs (Intel Xeon).", "r²SCAN relaxation in our DFT code, 2 runs (229 to 262 atoms): 322 to 522 s each on 60 vCPUs (AMD EPYC, Intel Xeon).", "r²SCAN single point in our DFT code, 2 runs (229 to 262 atoms): 207 to 378 s each on 60 vCPUs (AMD EPYC)."]}